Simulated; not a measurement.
{"formula": "ZnGa2Te4", "space_group": "I-4", "property": "surface energy and band edges", "of": {"face": "(1 1 0)", "terminations": ["GaTe2, with Te at 1.98 Å beneath it as cut", "Te, with ZnGa at 0.13 Å beneath it as cut"]}, "method": {"name": "r²SCAN+rVV10 on a slab", "program": "dft"}, "notes": ["The cut breaks 4.0 Ga–Te (2.63 Å) and 2.0 Zn–Te (2.65 Å) bonds per nm², for the two new faces together.", "The slab's two sides differ, so its energy and stress are their means, and any pair of numbers is in the order of the terminations.", "The slab is bare and stoichiometric. A learned potential (PET-OMat) chose its cut.", "The values leave out spin–orbit coupling.", "The remaining notes are on the crystal's structure and ground state.", "The gap in r²SCAN+rVV10 is typically 20 to 30% too narrow, by our tests.", "With spin–orbit coupling a gap in r²SCAN+rVV10 is usually too narrow, so it needn't be nearer the real one than the gap without."], "caution": "Some of these results are doubtful; see the notes after them.", "values": {"mean_surface_energy_J_per_m2": null, "ionisation_energy_eV": null, "electron_affinity_eV": null}, "structure": {"cell": {"a": 5.971, "c": 11.811}, "sites": [["Zn", "2a", 0, 0, 0], ["Ga", "2b", 0, 0, 0.5], ["Ga", "2c", 0, 0.5, 0.25], ["Te", "8g", 0.2327, 0.2645, 0.6335]], "relaxed_in": "r²SCAN+rVV10", "starting_structure": "a calculated one from the Materials Project", "slab": {"atoms": 42, "thickness_A": 25.3, "surface_cell": {"a": 7.26, "b": 7.26, "gamma": 108.9}}}, "ground_state": {"method": "r²SCAN+rVV10", "program": "dft", "energy_above_hull_meV_per_atom": 0, "magnetic_order": "none"}, "notes_on_the_results": {"notes": ["As cut, the slab has an electric field inside, from a polar cut or from charge that passes between its sides, and it wasn't relaxed. Another termination of this face needn't have one. Such a field tilts a slab's levels, and makes its energy depend on its thickness. So its figures are unreliable, and none is given as a value."], "on_the_method": {"known_error": "None applies, since it gives no value."}}, "run_times": {"this_property": ["The learned potential PET-OMat, first guess at the structure, which DFT may not use (7 atoms): 9 s on 4 vCPUs (AMD EPYC).", "The learned potential PET-OMat, screening and relaxations of candidate slabs, 5 runs (at most 128 atoms): from 45 s (1 face) to 3.5 min (14 faces) on 16 vCPUs, summing to 7.1 min.", "r²SCAN+rVV10 single point, 31 runs: from 8 s (14 atoms, 40 k-points) to 7.0 min (84 atoms, 32 k-points, cell with vacuum) on 16 vCPUs (AMD EPYC), summing to 38 min.", "r²SCAN+rVV10 single point, 4 runs: from 11 s (7 atoms, 54 k-points) to 18 s (14 atoms, 36 k-points) on 4 vCPUs (AMD EPYC), summing to 58 s.", "r²SCAN+rVV10 single point, 3 runs (7 atoms): from 8 s (64 k-points) to 1.7 min (1,024 k-points) on 4 vCPUs, summing to 2.0 min.", "r²SCAN+rVV10 single point (14 atoms, 36 k-points): 9 s on 16 vCPUs (Intel Xeon).", "r²SCAN+rVV10 relaxation in a fixed cell, 6 runs (cell with vacuum): from 32 s (28 atoms, 6 k-points, 5 steps) to 2.0 min (84 atoms, 4 k-points, 6 steps) on 16 vCPUs (AMD EPYC), summing to 7.8 min.", "r²SCAN+rVV10 single point with band energies, 3 runs (cell with vacuum): from 90 s (42 atoms, 8 k-points, bands at 18 k-points) to 2.9 min (84 atoms, 6 k-points, bands at 14 k-points) on 16 vCPUs (AMD EPYC), summing to 6.7 min.", "r²SCAN+rVV10 single point with band energies, 2 runs (7 atoms, bands at 1 k-point): 8 s (32 k-points) and 9 s (75 k-points) on 4 vCPUs (AMD EPYC).", "HSE06 single point with band energies (7 atoms, 75 k-points, bands at 4 k-points): 24 s on 16 vCPUs (AMD EPYC).", "HSE06 single point, 3 runs (cell with vacuum): from 1.7 min (28 atoms, 6 k-points) to 3.7 min (56 atoms, 4 k-points) on 16 vCPUs (AMD EPYC), summing to 9.0 min.", "Together these used 19 vCPU-hours.", "These runs were for 10 cuts of its faces together."]}}